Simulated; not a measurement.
{"formula": "Rb3YPu2Se6", "space_group": "C2/m", "property": "magnetic ground state among collinear orders", "method": {"name": "r²SCAN+rVV10", "program": "dft", "known_error": "On compounds of Ce, Yb and the actinides in our tests, it told rightly whether a magnet has a net moment or is an antiferromagnet in 29 of 41, and gave moments to 30 of 43 that have no magnetic order. Its competing phases and elements may have used any of our builds. Put on one zero, their energies agreed within 0.13 meV per atom in nine of ten, but about one magnetic run in fifty ended in another state."}, "notes": ["The moments are spins alone, and a site's is that within a sphere whose radius is about 0.4 of its atom's shortest bond.", "A label such as Se1 counts that element's sites, in the structure's order.", "A partly filled 5f shell has several states in r²SCAN, and a calculation can end in one that is up to 0.1 eV per atom above the lowest, with another gap and another ranking of the magnetic orders.", "The moments on plutonium are the spins alone, without the orbital moment, which opposes the spin and is usually as large or larger. The real moments on plutonium, and their order, may be quite different, or they may vanish. With five 5f electrons plutonium's real moment is about 1 μB at most, and with six it is zero, so a larger spin here doesn't mean a larger real moment.", "r²SCAN puts the filled 5f levels of plutonium too high and the empty ones too low, so the real gap may be much wider than r²SCAN's."], "caution": "Some of these results are doubtful; see the notes after them.", "values": {"magnetic_order": "antiferromagnetic", "kind_of_order_is_decided_in_this_method": true, "net_moment_μB_per_formula_unit": 0.0, "site_moments_μB": {"Pu": [4.83, -4.83], "Se1": [0.04, -0.04], "Se2": [0.04, -0.04, 0.0]}, "list_of_orders": [{"order": "the ground state's order (spins opposed in half of the Pu–Pu pairs at 4.28 Å, none at 4.30 Å and none at 8.24 Å)", "energy_meV_per_magnetic_atom": -0.6}, {"order": "spins opposed in none of the Pu–Pu pairs at 4.28 Å, none at 4.30 Å and all at 8.24 Å", "energy_meV_per_magnetic_atom": -0.2}, {"order": "parallel spins", "energy_meV_per_magnetic_atom": 0}, {"order": "spins opposed in none of the Pu–Pu pairs at 4.28 Å, all at 4.30 Å and all at 8.24 Å", "energy_meV_per_magnetic_atom": 0.0}, {"order": "spins opposed in all of the Pu–Pu pairs at 4.28 Å, none at 4.30 Å and none at 8.24 Å", "energy_meV_per_magnetic_atom": 6.1}]}, "structure": {"cell": {"a": 7.417, "b": 12.853, "c": 8.24, "beta": 107.42}, "sites": [["Rb", "2a", 0, 0, 0], ["Rb", "4g", 0, 0.3323, 0], ["Y", "2d", 0, 0.5, 0.5], ["Pu", "4h", 0, 0.1666, 0.5], ["Se", "4i", 0.2383, 0, 0.6989], ["Se", "8j", 0.2303, 0.336, 0.6988]], "relaxed_in": "r²SCAN+rVV10", "starting_structure": "a calculated one from the Alexandria database"}, "ground_state": {"method": "r²SCAN+rVV10", "program": "dft", "energy_above_hull_meV_per_atom": 0}, "notes_on_the_results": {"notes": ["By their coarse meshes of k-points, the list's energies can be several meV off.", "Spins are opposed in 1/3 of the Pu–Pu pairs at 4.28 Å.", "This is the lowest state found from 11 collinear starts. The list's distances and energies, per Pu, are from rougher runs with fewer k-points, on the structure relaxed from parallel spins. With the two compared states relaxed and with the full k-points, this state lies 2.1 meV per Pu below parallel spins. The list leaves out further states, from 0.0 up.", "In its magnetic order, a distortion shifts atoms by up to 0.02 Å, which is averaged out in the structure that is given.", "A further run with spin–orbit coupling didn't finish."]}}